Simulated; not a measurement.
{"formula": "MgMnCm2O6", "space_group": "P2_1/c", "property": "electric field gradients and quadrupole couplings", "method": {"name": "r²SCAN+U (U = 1.7 eV on Mn)", "program": "dft", "known_error": "In our tests on 74 crystals, none a known magnet or with a U, 83 quadrupole couplings lay typically 10% from the measured ones, but small ones can be far off, and in four salts with nearly degenerate d orbitals Fe's Mössbauer splittings were mostly 1.6 to 3 times too large."}, "notes": ["The gradients are for atoms at rest. Vzz is the tensor's principal value of largest size. A coupling is the size of eQVzz/h, for the isotope's tabulated quadrupole moment Q (Stone, IAEA, INDC(NDS)-0833, 2021). A site's number counts its element's sites in the structure's order.", "Spin–orbit coupling is left out, which can move the gradients at and beside Cm. In our tests it moved some heavy elements' by next to nothing, and Bi's in Bi₂Se₃ by over half.", "The gradients are those of the magnetic state, whose order, uneven filling of the orbitals or slight distortion can give a site a gradient or an asymmetry that the structure's symmetry forbids. Where it makes a site's atoms differ, the largest is given. An NQR line leaves out the hyperfine field of that order, which would split it.", "The remaining notes are on the crystal's structure and ground state.", "Nearly all the compounds of Cm from which the hull is built are copies of like elements' compounds, so a missing competing phase is likelier than usual.", "In our tests on oxides, the gap in r²SCAN with a U missed measured ones by 0.5 eV on average, and was about as often too wide as too narrow.", "With spin–orbit coupling a gap in r²SCAN+U is usually too narrow, so it needn't be nearer the real one than the gap without.", "r²SCAN+U can choose the wrong magnetic order, or give one to a crystal that really has none."], "caution": "The crystal's structure or ground state is in some doubt; see the notes after the results.", "values": {"sites": {"Mg": {"Vzz_1e21_V_per_m2": -0.174, "asymmetry": 0.64, "isotope": "25Mg", "quadrupole_coupling_size_MHz": 0.839, "highest_NQR_line_MHz": 0.236}, "Mn": {"Vzz_1e21_V_per_m2": 0.69, "asymmetry": 0.45, "Vzz_axis": "towards a neighbouring O", "isotope": "55Mn", "quadrupole_coupling_size_MHz": 5.54, "highest_NQR_line_MHz": 1.6}, "Cm": {"Vzz_1e21_V_per_m2": null}, "O1": {"Vzz_1e21_V_per_m2": 5.34, "asymmetry": 0.44, "isotope": "17O", "quadrupole_coupling_size_MHz": 3.31, "highest_NQR_line_MHz": 0.958}, "O2": {"Vzz_1e21_V_per_m2": 5.74, "asymmetry": 0.48, "isotope": "17O", "quadrupole_coupling_size_MHz": 3.55, "highest_NQR_line_MHz": 1.02}, "O3": {"Vzz_1e21_V_per_m2": 5.61, "asymmetry": 0.22, "isotope": "17O", "quadrupole_coupling_size_MHz": 3.47, "highest_NQR_line_MHz": 1.03}}}, "structure": {"cell": {"a": 5.387, "b": 5.523, "c": 9.382, "beta": 125.19}, "sites": [["Mg", "2a", 0, 0, 0], ["Mn", "2d", 0.5, 0, 0.5], ["Cm", "4e", 0.2379, 0.0511, 0.7498], ["O", "4e", 0.1739, 0.1992, 0.456], ["O", "4e", 0.2557, 0.718, 0.4529], ["O", "4e", 0.3454, 0.0223, 0.2597]], "relaxed_in": "r²SCAN+U (U = 1.7 eV on Mn)", "starting_structure": "a guess, made by putting other elements into another crystal's structure, with its cell estimated from like compounds, by learned potentials and a fit to DFT's volumes"}, "ground_state": {"method": "r²SCAN+U", "program": "dft", "energy_above_hull_meV_per_atom": 0, "magnetic_order": "antiferromagnetic"}, "notes_on_the_results": {"notes": ["In 10²¹ V/m², Vzz comes out as −29.2 (asymmetry 0.17) at Cm. That isn't given as a value, since the f shell may be partly filled, and this calculation can't be relied on for which of its orbitals are filled.", "By Löwdin's projections, Mn's d orbitals hold 4.98 electrons, and dxy + dx²−y² − (dxz + dyz)/2 − dz² is 0.00, with z along the axis of Vzz. These counts move charge from anions to cations, so they compare only between sites with like neighbours, and to about 0.03 electron. A positive imbalance makes Vzz more positive, but uneven p orbitals, which aren't counted, often outweigh it.", "The remaining notes are on the crystal's structure and ground state.", "The ground state's band edges weren't searched for again with spin–orbit coupling, so its gap with that may be too wide."]}, "run_times": {"this_property": ["r²SCAN+U single point with electric field gradients (40 atoms, 96 k-points, spin-polarised): 4.8 min on 16 vCPUs (Intel Xeon).", "r²SCAN+U single point (40 atoms, 96 k-points, spin-polarised): 5.5 min on 16 vCPUs (Intel Xeon).", "Together these used 2.7 vCPU-hours."]}}